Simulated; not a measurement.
{"property": "binding energies and charge levels of a defect pair", "host": "monoclinic HfO₂", "formula": "HfO2", "space_group": "P2_1/c", "defect": "Lu on a site of Hf next to an interstitial Cu", "symbol": "Lu_Hf–Cu_i", "method": "The defects' values and the gaps are calculated by DFT, and not measured. The main ones are the hybrid HSE06's, with PBE0's and r²SCAN's beside them where those were obtained. The program is the DFT code, a plane-wave PAW code, at 420 eV, with one mean-value k-point in each supercell. In every functional the cell is held at r²SCAN's lattice, and the host's sites and the distances between them are r²SCAN's. At each charge r²SCAN relaxed many starts in the small cell (sites, bonds made or broken, spins and random moves), and the best of those in the main cell. HSE06 then relaxed the best few at the charges that might be stable, with further starts where a carrier might settle on one atom. PBE0, whose gap is wider, relaxed HSE06's lowest states again. Charged cells have Kumagai and Oba's correction (Phys. Rev. B 89, 195205), by our own code, with the static permittivity. Band edges are the perfect crystal's in the same functional, a hybrid's from a coarse mesh plus r²SCAN's change to a fine one, and they aren't shifted to the measured gap. As a check of the size, r²SCAN's lowest structures were relaxed again in the large cell. There is no spin–orbit coupling, dispersion term or vibrational energy. Each run's spin is collinear and fixed. Open shells with no net spin were tried only on dangling bonds in a covalent crystal, or where some moments had turned over by themselves. Holes on separate anions were mostly tried only with parallel spins, so their net spin is undecided.", "known_error": "Against 60 measured levels of pairs, most of them in Si and none a deep one in an oxide, this method's HSE06 missed by 0.09 eV on average and by at most 0.42, so close levels or spins may be in the wrong order, and 14 of the 60 came out metastable or at or beyond a band's edge. Against 18 measured binding energies HSE06 missed by 0.21 eV on average and by at most 0.74, nearly always binding too strongly. Other functionals' values weren't checked against measurements. Levels in wide-gap oxides and nitrides are probably less sure, since they move with the share of exact exchange. The large cell moved about 95% of r²SCAN's levels and bindings by 0.09 eV or less, though it tends to move a layered host's further. Searching 61 defects again, with three times the random moves, found a lower state in HSE06 for 5 of them, by 0.2 to 0.5 eV, and at 7 of 183 stable charges.", "definitions": "The two parts are nearest neighbours of their kinds of site, and an interstitial lies beside its partner or on an atom beside it. A binding energy is the separate parts' energy less the pair's, so it's positive where they attract. At a fixed charge the parts share it in the cheapest way that their counted states allow, which may leave a hole (h⁺) or an electron (e⁻) to the crystal. At a given Fermi level each has its own stable charge, and electrons come and go at that level. A neutral defect is the lowest of its neutral state and its charged ones with their carriers given to the crystal, at the band's edge or self-trapped. Each charge has the lowest sites, shape and spin that were found for it, so a level may join states on unlike sites. Levels are thermodynamic. Stable charges, structures and unlabelled values are HSE06's. A level at or just beyond an edge is of a localised state, and may lie inside the real gap, above all where HSE06's is too narrow. Another functional's values are for the same charges, from its own valence band, and may lie outside its own gap. They're left out where no such state was obtained in it, or its lowest isn't counted. A state isn't counted if a carrier has over 30% of its weight spread on the far half of the atoms, so shallow, hydrogen-like levels are missing, and such a donor or acceptor shows as charged across the gap. Nor is one in which the host breaks down at an extreme charge, by joining its anions with more holes than the parts bring or by further atoms leaving their sites, though most that have a milder charge's shape do count, as do most pairs with v_O at +2. Such states weren't searched in full. A state's energy is its cell's less the perfect cell's, with its electrons exchanged at the valence band's top and no reservoir for its atoms. Its nearest atoms are in Å from its middle. An atom's moment is the spin in its share of the cell, which can be a neighbour's dangling bond's. A small v is a vacancy.", "notes_with_values_in_HSE06_unless_they_name_another_method": ["Some of these results are doubtful; see the notes after them."], "band_gap_eV": {"HSE06": 5.69, "PBE0": 6.45, "r2SCAN": 4.59}, "binding_energies": {"at_fixed_charge": [{"reaction": "Lu_Hf(-1) + Cu_i(+3) → Lu_Hf–Cu_i(+2)", "binding_eV": {"HSE06": 0.88, "PBE0": 0.88, "r2SCAN": 0.85, "r2SCAN_in_the_large_cell": 0.86}}, {"reaction": "Lu_Hf(-1) + Cu_i(+2) → Lu_Hf–Cu_i(+1)", "binding_eV": {"HSE06": 0.61, "PBE0": 0.61, "r2SCAN": 0.6, "r2SCAN_in_the_large_cell": 0.61}}, {"reaction": "Lu_Hf(-1) + Cu_i(+1) → Lu_Hf–Cu_i(0)", "binding_eV": {"HSE06": 0.34, "PBE0": 0.34, "r2SCAN": 0.34, "r2SCAN_in_the_large_cell": 0.35}}, {"reaction": "Lu_Hf(-1) + Cu_i(-1) → Lu_Hf–Cu_i(-2)", "binding_eV": {"HSE06": 0.0, "PBE0": 0.0, "r2SCAN": -0.01, "r2SCAN_in_the_large_cell": -0.01}}], "by_fermi_level_in_HSE06": [{"fermi_level": "the host's own trapped hole's", "reaction": "Lu_Hf(+1) + Cu_i(+3) + 2 e⁻ → Lu_Hf–Cu_i(+2)", "doubt": "Undecided, since in HSE06 it would move by -0.8 eV with the rearranged states that aren't counted.", "binding_eV": {"HSE06": 0.37}}, {"fermi_level": "mid-gap", "reaction": "Lu_Hf(-1) + Cu_i(+1) → Lu_Hf–Cu_i(0)", "binding_eV": {"HSE06": 0.34}}, {"fermi_level": "the conduction band's bottom", "reaction": "Lu_Hf(-1) + Cu_i(-1) → Lu_Hf–Cu_i(-2)", "binding_eV": {"HSE06": 0.0}}], "between_neutral_defects_in_HSE06": {"binding_eV": {"HSE06": 4.85}, "with_their_carriers_in_the_crystal": []}}, "stable_charges_in_HSE06": [2, 1, 0, -2], "charge_transition_levels": [{"transition": "(+2/+1)", "above_valence_band_eV": {"HSE06": 0.85, "PBE0": 1.22, "r2SCAN": 0.56, "r2SCAN_in_the_large_cell": 0.58}, "below_conduction_band_in_HSE06_eV": 4.83}, {"transition": "(+1/0)", "above_valence_band_eV": {"HSE06": 2.68, "PBE0": 3.06, "r2SCAN": 1.94, "r2SCAN_in_the_large_cell": 1.96}, "below_conduction_band_in_HSE06_eV": 3.01}, {"transition": "(0/-2)", "above_valence_band_eV": {"HSE06": 5.02, "PBE0": 5.42, "r2SCAN": 4.19, "r2SCAN_in_the_large_cell": 4.19}, "below_conduction_band_in_HSE06_eV": 0.66}], "levels_of_metastable_charges_between": [{"transition": "(0/-1)", "above_valence_band_eV": {"HSE06": 5.16, "r2SCAN": 4.32}, "below_conduction_band_in_HSE06_eV": 0.53}, {"transition": "(-1/-2)", "above_valence_band_eV": {"HSE06": 4.89, "r2SCAN": 4.06}, "below_conduction_band_in_HSE06_eV": 0.8}], "parts_alone": {"Lu_Hf": {"stable_charges_in_HSE06": [1, 0, -1], "charge_transition_levels": [{"transition": "(+1/0)", "above_valence_band_eV": {"HSE06": 0.24, "PBE0": 0.62}, "below_conduction_band_in_HSE06_eV": 5.45}, {"transition": "(0/-1)", "above_valence_band_eV": {"HSE06": 0.49, "PBE0": 0.87}, "below_conduction_band_in_HSE06_eV": 5.2}]}, "Cu_i": {"stable_charges_in_HSE06": [3, 2, 1, -1], "charge_transition_levels": [{"transition": "(+3/+2)", "above_valence_band_eV": {"HSE06": 0.58, "PBE0": 0.96, "r2SCAN": 0.31, "r2SCAN_in_the_large_cell": 0.33}, "below_conduction_band_in_HSE06_eV": 5.1}, {"transition": "(+2/+1)", "above_valence_band_eV": {"HSE06": 2.4, "PBE0": 2.79, "r2SCAN": 1.68, "r2SCAN_in_the_large_cell": 1.69}, "below_conduction_band_in_HSE06_eV": 3.28}, {"transition": "(+1/-1)", "above_valence_band_eV": {"HSE06": 4.85, "PBE0": 5.25, "r2SCAN": 4.02, "r2SCAN_in_the_large_cell": 4.01}, "below_conduction_band_in_HSE06_eV": 0.84}], "levels_of_metastable_charges_between": [{"transition": "(+1/0)", "above_valence_band_eV": {"HSE06": 5.0, "PBE0": 5.4, "r2SCAN": 4.15, "r2SCAN_in_the_large_cell": 4.14}, "below_conduction_band_in_HSE06_eV": 0.69}, {"transition": "(0/-1)", "above_valence_band_eV": {"HSE06": 4.71, "PBE0": 5.1, "r2SCAN": 3.88, "r2SCAN_in_the_large_cell": 3.87}, "below_conduction_band_in_HSE06_eV": 0.98}]}}, "states": [{"method": "HSE06", "charge": 2, "stable_for_fermi_levels_eV": [0.0, 0.85], "net_spin_μB": 0, "structure": "One Cu lies between the sites, with 4 O at 1.80 to 1.82 Å and 2 Hf at 2.58 to 2.59 Å. One Lu lies on a 7-fold site of Hf, with 7 O at 2.14 to 2.31 Å. Those two atoms are 3.03 Å apart.", "energy_eV": {"HSE06": -5635.165}, "of_which_Kumagai_Oba_correction_eV": 0.598, "nearest_atoms": ["Cu 0.65 1.25 0.55", "Lu -0.65 -1.25 -0.55", "O 0.22 -0.30 1.35", "O 1.11 2.82 -0.22", "O 0.67 0.50 -1.09", "O 0.64 2.04 2.19", "O 1.21 -2.25 -0.20", "O -1.31 -2.69 -2.02", "O -1.74 -2.75 0.68", "O -1.70 -0.06 -2.19", "O -2.25 -0.01 0.56", "Hf 2.59 1.45 -1.13", "Hf -1.31 0.99 2.22", "O -1.67 2.47 0.69", "O 2.98 0.00 0.41", "Hf 1.94 3.70 1.64"], "next_state_found": {"method": "HSE06", "higher_by_eV": {"HSE06": 0.06}, "net_spin_μB": 0, "structure": "One Lu lies 0.33 Å from a 7-fold site of Hf, with 7 O at 2.12 to 2.30 Å and 1 Cu at 2.59 Å. One Cu lies between the sites, with 4 O at 1.80 to 1.82 Å, 1 Hf at 2.58 Å and 1 Lu at 2.59 Å. Those two atoms are 2.59 Å apart."}}, {"method": "HSE06", "charge": 1, "stable_for_fermi_levels_eV": [0.85, 2.68], "net_spin_μB": 1, "structure": "One Lu lies on a 7-fold site of Hf, with 7 O at 2.14 to 2.31 Å. One Cu lies between the sites, with 4 O at 1.90 to 1.92 Å and 2 Hf at 2.55 Å. Those two atoms are 2.98 Å apart. Its largest moments, in μB, are 0.63 on Cu.", "energy_eV": {"HSE06": -5634.312}, "of_which_Kumagai_Oba_correction_eV": 0.208, "nearest_atoms": ["Lu -0.64 1.23 -0.55", "Cu 0.64 -1.23 0.55", "O 0.17 0.39 1.41", "O 0.67 -0.46 -1.20", "O 1.14 -2.89 -0.26", "O 0.65 -2.06 2.28", "O 1.21 2.26 -0.21", "O -1.30 2.70 -2.02", "O -1.74 2.76 0.69", "O -1.73 0.07 -2.19", "O -2.25 0.01 0.55", "Hf 2.54 -1.45 -1.14", "Hf -1.26 -0.98 2.22", "O -1.67 -2.46 0.69", "O 2.98 0.01 0.41", "Hf 1.92 -3.66 1.64"], "next_state_found": {"method": "HSE06", "higher_by_eV": {"HSE06": 0.04}, "net_spin_μB": 1, "structure": "One Lu lies 0.30 Å from a 7-fold site of Hf, with 7 O at 2.13 to 2.32 Å and 1 Cu at 2.55 Å. One Cu lies between the sites, with 4 O at 1.90 to 1.92 Å, 1 Hf at 2.55 Å and 1 Lu at 2.55 Å. Those two atoms are 2.55 Å apart. Its largest moments, in μB, are 0.64 on Cu."}}, {"method": "HSE06", "charge": 0, "stable_for_fermi_levels_eV": [2.68, 5.02], "net_spin_μB": 0, "structure": "One Lu lies on a 7-fold site of Hf, with 7 O at 2.19 to 2.30 Å and 1 Cu at 2.68 Å. One Cu lies between the sites, with 4 O at 1.90 to 2.38 Å, 3 Hf at 2.61 to 2.84 Å and 1 Lu at 2.68 Å. Those two atoms are 2.68 Å apart.", "energy_eV": {"HSE06": -5631.635}, "of_which_Kumagai_Oba_correction_eV": 0, "nearest_atoms": ["Lu -1.26 0.07 0.45", "Cu 1.26 -0.07 -0.45", "O 0.59 1.25 0.74", "O 0.03 -1.60 -0.29", "O 2.84 -0.96 -1.26", "O -2.79 -1.13 1.45", "O -1.82 1.58 -1.07", "O -0.36 -0.62 2.37", "O -2.29 1.66 1.64", "O -2.29 -1.04 -1.29", "O 2.43 -1.10 1.35", "O 1.06 1.98 -1.95", "Hf 2.27 0.52 -2.78", "O 0.52 -0.60 -2.93", "Hf 1.79 -2.67 -0.03", "O 3.40 1.55 -1.06", "Hf 1.82 2.69 -0.06", "Hf 4.03 0.07 0.40"], "next_state_found": {"method": "HSE06", "higher_by_eV": {"HSE06": 0.03}, "net_spin_μB": 0, "structure": "One Cu lies between the sites, with 4 O at 1.88 to 2.38 Å and 4 Hf at 2.61 to 2.83 Å. One Lu lies on a 7-fold site of Hf, with 7 O at 2.13 to 2.36 Å. Those two atoms are 3.09 Å apart."}}, {"method": "HSE06", "charge": -1, "stable_for_fermi_levels_eV": null, "net_spin_μB": 1, "structure": "One Lu lies on a 7-fold site of Hf, with 7 O at 2.19 to 2.31 Å and 1 Cu at 2.63 Å. One Cu lies between the sites, with 4 O at 1.95 to 2.34 Å, 3 Hf at 2.59 to 2.73 Å and 1 Lu at 2.63 Å. Those two atoms are 2.63 Å apart. Its largest moments, in μB, are 0.26 on Cu, 0.16 on Hf and 0.10 on Hf.", "energy_eV": {"HSE06": -5626.474}, "of_which_Kumagai_Oba_correction_eV": -0.042}, {"method": "HSE06", "charge": -2, "stable_for_fermi_levels_eV": [5.02, 5.69], "net_spin_μB": 0, "structure": "One Lu lies on a 7-fold site of Hf, with 7 O at 2.20 to 2.32 Å and 1 Cu at 2.59 Å. One Cu lies between the sites, with 4 O at 1.96 to 2.38 Å, 4 Hf at 2.56 to 2.79 Å and 1 Lu at 2.59 Å. Those two atoms are 2.59 Å apart.", "energy_eV": {"HSE06": -5621.588}, "of_which_Kumagai_Oba_correction_eV": 0.077, "nearest_atoms": ["Lu -1.24 0.03 0.38", "Cu 1.24 -0.03 -0.38", "O 0.09 -1.61 -0.39", "O 0.42 1.38 0.88", "O -2.76 -1.21 1.37", "O -1.79 1.52 -1.16", "O -0.34 -0.70 2.29", "O -2.31 1.59 1.57", "O -2.27 -1.11 -1.37", "O 2.43 -1.19 1.29", "O 3.03 -1.22 -1.40", "Hf 2.27 0.40 -2.69", "Hf 1.82 2.47 -0.22", "Hf 1.85 -2.70 -0.16", "Hf 3.95 0.00 0.24", "O 1.15 2.09 -2.19", "O 0.53 -0.70 -3.02", "Hf 1.33 0.45 2.52", "O 3.62 1.52 -1.20", "O 2.96 1.50 1.52"], "next_state_found": {"method": "HSE06", "higher_by_eV": {"HSE06": 0.03}, "net_spin_μB": 0, "structure": "One Lu lies on a 7-fold site of Hf, with 7 O at 2.14 to 2.32 Å. One Cu lies between the sites, with 4 O at 1.93 to 2.40 Å and 5 Hf at 2.55 to 2.81 Å. Those two atoms are 3.44 Å apart."}}, {"method": "HSE06", "charge": -3, "stable_for_fermi_levels_eV": null, "net_spin_μB": 1, "structure": "One Lu lies on a 7-fold site of Hf, with 7 O at 2.14 to 2.33 Å. One Cu lies between the sites, with 4 O at 1.97 to 2.56 Å and 4 Hf at 2.50 to 2.77 Å. Those two atoms are 3.29 Å apart. Its largest moments, in μB, are 0.28 on Hf and 0.14 on Cu.", "energy_eV": {"HSE06": -5615.514}, "of_which_Kumagai_Oba_correction_eV": 0.382}, {"method": "HSE06", "charge": -4, "stable_for_fermi_levels_eV": null, "net_spin_μB": 0, "structure": "One Lu lies on a 7-fold site of Hf, with 7 O at 2.13 to 2.33 Å. One Cu lies between the sites, with 4 O at 1.92 to 2.30 Å and 5 Hf at 2.57 to 2.78 Å. Those two atoms are 3.39 Å apart.", "energy_eV": {"HSE06": -5609.346}, "of_which_Kumagai_Oba_correction_eV": 0.865}], "search": {"charges_tried": [-4, -3, -2, -1, 0, 1, 2, 3], "r2SCAN_relaxations_in_the_small_cell": 459, "r2SCAN_relaxations_in_the_main_cell": 56, "HSE06_relaxations": 35}, "host_crystal": {"lattice": "relaxed in r²SCAN", "primitive_cell_Å": ["5.1140 0.0000 -0.0063", "0.0000 5.1815 0.0000", "-0.8642 0.0000 5.2243"], "atoms_Å": ["Hf 0.8923 0.2168 1.5230", "Hf 3.3574 4.9648 3.6950", "Hf 3.7896 2.8075 1.0828", "Hf 0.4602 2.3740 4.1351", "O -0.1845 3.8465 2.7241", "O 4.4343 1.3350 2.4938", "O 4.0022 1.2557 5.1060", "O 0.2476 3.9258 0.1120", "O 1.6318 0.8613 3.4243", "O 2.6180 4.3202 1.7937", "O 2.1859 3.4521 4.4058", "O 2.0639 1.7294 0.8121"], "static_permittivity_in_r2SCAN_xx_yy_zz": [19.8, 18.3, 15.0], "supercells": {"small": {"atoms": 96, "nearest_image_Å": 10.6}, "main": {"atoms": 144, "nearest_image_Å": 12.4, "matrix": [[-1, 2, -1], [1, 2, 1], [2, -1, -1]], "k_point": [0.23, -0.23, -0.208]}, "large": {"atoms": 288, "nearest_image_Å": 15.9}}}, "notes_on_the_results": {"notes_with_values_in_HSE06_unless_they_name_another_method": ["Lu_Hf(+2) has a state in which atoms of the host have joined or left their sites to take the further holes, which isn't counted. It would lie under the less positive charges for a Fermi level below 0.54 eV.", "In HSE06 the host traps a hole by itself, 0.10 eV from the band's edge, so a further one that a defect holds no more than 0.05 eV deeper isn't counted."]}, "run_times": ["search of many r²SCAN relaxations, four at a time, in the small cell, 11 runs (96 to 97 atoms): 1,822 to 4,666 s each on 16 vCPUs (AMD EPYC).", "r²SCAN relaxation, in the main cell, 57 runs: 79 to 523 s each on 8 vCPUs (AMD EPYC, Intel Xeon).", "HSE06 band edges, in the primitive cell (12 atoms): 17 s on 32 vCPUs (AMD EPYC).", "r²SCAN band edges, in the primitive cell, 2 runs (12 atoms): 8 to 42 s each on 32 vCPUs (AMD EPYC).", "HSE06 relaxation, in the main cell, 36 runs: 7 to 30 s each on one H100.", "r²SCAN relaxation, in the large cell: 94 s on 32 vCPUs (AMD EPYC).", "r²SCAN relaxation, in the large cell, 4 runs: 7 to 13 s each on one H100.", "PBE0 relaxation, in the main cell, 5 runs: 7 to 13 s each on one H100.", "PBE0 band edges, in the primitive cell (12 atoms): 15 s on 32 vCPUs (AMD EPYC)."]}